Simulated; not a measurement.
{"formula": "BaAu2Al", "space_group": "Pnma", "property": "electric field gradients and quadrupole couplings", "method": {"name": "r²SCAN", "program": "dft", "known_error": "These runs use's own PAW data, which differ from the ground state's."}, "notes": ["The gradients are for atoms at rest. Vzz is the tensor's principal value of largest size. A coupling is the size of eQVzz/h, for the isotope's tabulated quadrupole moment Q (Stone, IAEA, INDC(NDS)-0833, 2021). A site's number counts its element's sites in the structure's order.", "Spin–orbit coupling is left out, which can move the gradients at and beside Au. In our tests it moved some heavy elements' by next to nothing, and Bi's in Bi₂Se₃ by over half."], "caution": "Some of these results are doubtful; see the notes after them.", "values": {"sites": {"Ba": {"Vzz_1e21_V_per_m2": -5.17, "asymmetry": 0.11, "isotope": "137Ba", "quadrupole_coupling_size_MHz": 29.5, "highest_NQR_line_MHz": 14.8}, "Au1": {"Vzz_1e21_V_per_m2": 37.6, "asymmetry": 0.88, "Vzz_axis": "at 83° to its shortest bond (to Al)", "isotope": "197Au", "quadrupole_coupling_size_MHz": 498, "highest_NQR_line_MHz": 279}, "Au2": {"Vzz_1e21_V_per_m2": 36.9, "asymmetry": 0.35, "Vzz_axis": "at 75° to its shortest bond (to Al)", "isotope": "197Au", "quadrupole_coupling_size_MHz": 488, "highest_NQR_line_MHz": 249}, "Al": {"Vzz_1e21_V_per_m2": 1.21, "asymmetry": 0.71, "isotope": "27Al", "quadrupole_coupling_size_MHz": 4.29, "highest_NQR_line_MHz": 1.19}}}, "structure": {"cell": {"a": 7.766, "b": 4.652, "c": 11.054}, "sites": [["Ba", "4c", 0.1462, 0.25, 0.129], ["Au", "4c", 0.1592, 0.25, 0.7992], ["Au", "4c", 0.1829, 0.25, 0.4266], ["Al", "4c", 0.4714, 0.25, 0.894]], "relaxed_in": "r²SCAN", "starting_structure": "a guess, made by putting other elements into another crystal's structure, and relaxing or resizing it with learned potentials"}, "ground_state": {"method": "r²SCAN", "program": "dft", "energy_above_hull_meV_per_atom": 2, "magnetic_order": "none"}, "notes_on_the_results": {"notes": ["By Löwdin's projections in the DFT code, Au1's d orbitals hold 9.66 electrons, and dxy + dx²−y² − (dxz + dyz)/2 − dz² is −0.03, with z along the axis of Vzz; Au2's d orbitals hold 9.64 electrons, and dxy + dx²−y² − (dxz + dyz)/2 − dz² is −0.05, with z along the axis of Vzz. These counts move charge from anions to cations, so they compare only between sites with like neighbours, and to about 0.03 electron. A positive imbalance makes Vzz more positive, but uneven p orbitals, which aren't counted, often outweigh it.", "The gradient at Au1 and Au2 is less sure than the known error says. Those of linear gold(I) were 11 to 38% too small, and those of square-planar gold(III) up to 1.9 mm/s off, most of all where the measured one is near zero.", "At Ba and Al, a coarser mesh of k-points may change the gradient by up to a quarter, or by 0.04 × 10²¹ V/m² where it is small.", "Where the asymmetry is near 1, Vzz's sign and axis say little."]}, "run_times": {"this_property": ["r²SCAN single point with electric field gradients (16 atoms, 490 k-points): 4.2 min on 4 vCPUs (Intel Xeon).", "r²SCAN single point with electric field gradients on a coarser k-mesh as a check (16 atoms, 240 k-points): 50 s on 4 vCPUs (Intel Xeon).", "r²SCAN single point (16 atoms, 240 k-points): 20 s on 16 vCPUs (AMD EPYC).", "Together these used 25 vCPU-minutes."]}}